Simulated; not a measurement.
{"formula": "Sc3Hf4TaN8", "space_group": "R-3m", "property": "electric field gradients and quadrupole couplings", "method": {"name": "r²SCAN", "program": "dft", "known_error": "In our tests on 74 crystals, 83 quadrupole couplings of various elements lay typically 10% from the measured ones, and within 25% four times in five, though small ones can be far off."}, "notes": ["The gradients are for atoms at rest. Vzz is the tensor's principal value of largest size. A coupling is the size of eQVzz/h, for the isotope's tabulated quadrupole moment Q (Stone, IAEA, INDC(NDS)-0833, 2021). A site's number counts its element's sites in the structure's order.", "Spin–orbit coupling is left out, which can move the gradients at and beside Hf and Ta. In our tests it moved some heavy elements' by next to nothing, and Bi's in Bi₂Se₃ by over half."], "caution": "Some of these results are doubtful; see the notes after them.", "values": {"sites": {"Sc": {"Vzz_1e21_V_per_m2": -0.16, "asymmetry": 0.62, "Vzz_axis": "at 49° to its shortest bond (to N)", "isotope": "45Sc", "quadrupole_coupling_size_MHz": 0.851, "highest_NQR_line_MHz": 0.175}, "Hf1": {"Vzz_1e21_V_per_m2": -0.27, "asymmetry": 0.0, "isotope": "177Hf", "quadrupole_coupling_size_MHz": 21.6, "highest_NQR_line_MHz": 4.64}, "Hf2": {"Vzz_1e21_V_per_m2": 2.4, "asymmetry": 0.82, "isotope": "177Hf", "quadrupole_coupling_size_MHz": 196, "highest_NQR_line_MHz": 38.9}, "Ta": {"Vzz_1e21_V_per_m2": 1.27, "asymmetry": 0.0, "isotope": "181Ta", "quadrupole_coupling_size_MHz": 97.5, "highest_NQR_line_MHz": 20.9}, "N1": {"Vzz_1e21_V_per_m2": 0.0}, "N2": {"Vzz_1e21_V_per_m2": 0.74, "asymmetry": 0.04, "isotope": "14N", "quadrupole_coupling_size_MHz": 0.367, "highest_NQR_line_MHz": 0.279}}}, "structure": {"cell": {"a": 6.358, "c": 15.522}, "sites": [["Sc", "9d", 0.5, 0, 0.5], ["Hf", "3a", 0, 0, 0], ["Hf", "9e", 0.5, 0, 0], ["Ta", "3b", 0, 0, 0.5], ["N", "6c", 0, 0, 0.2515], ["N", "18h", 0.1664, 0.8336, 0.5837]], "relaxed_in": "r²SCAN", "starting_structure": "a calculated one from the Alexandria database"}, "ground_state": {"method": "r²SCAN", "program": "dft", "energy_above_hull_meV_per_atom": 48, "magnetic_order": "none"}, "notes_on_the_results": {"notes": ["At Sc, a coarser mesh of k-points changes the gradient by 5%.", "At N1, Vzz is under 0.005 in size, and is counted as zero.", "At Hf1, Hf2, Ta and N2, a coarser mesh of k-points may change the gradient by up to a quarter, or by 0.04 × 10²¹ V/m² where it is small.", "Where the asymmetry is near 1, Vzz's sign and axis say little."]}, "run_times": {"this_property": ["r²SCAN single point with electric field gradients, 2 runs (16 atoms): 19 s (1,024 k-points) and 19 s (8×8×8 k-mesh) on 16 vCPUs (Intel Xeon)."]}}